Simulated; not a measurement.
{"formula": "Ti2Mn4Al3", "space_group": "P-3m1", "property": "magnetic moments under pressure", "method": {"name": "r²SCAN, from cells of slightly less and more volume with the shape and atoms relaxed, at 0 K", "program": "dft", "known_error": "In our tests of r²SCAN on three strongly magnetic metals, the net moment's fall with pressure was within 12% of the measured one in two of them, but three times too small in YFe₂, and in 29 crystals whose d ln m/d ln V was 1 or more, another meta-GGA found no magnetic order in half, and typically differed by a factor of two in the rest."}, "notes": ["r²SCAN can give V, Cr or Mn moments that are too large, or that the real metal lacks, and may then make it far too soft. In one test, on ten metals in which a third or more of the atoms were of those elements and had at least 1 μB, three bulk moduli were 24 to 43% below the measured ones, and the rest within 18%.", "The remaining notes are on the crystal's structure and ground state.", "r²SCAN can give a metal moments that are too large, or that the real one lacks, and can choose the wrong order.", "r²SCAN's large moments on Mn made several metals' volumes over 5% too large in our tests."], "values": {"log_moment_slope_with_log_volume": 1.44, "hydrostatic_bulk_modulus_GPa": 91.0}, "structure": {"cell": {"a": 4.299, "c": 7.984}, "sites": [["Ti", "2d", "1/3", "2/3", 0.2175], ["Mn", "2c", 0, 0, 0.3357], ["Mn", "2d", "1/3", "2/3", 0.8904], ["Al", "1a", 0, 0, 0], ["Al", "2d", "1/3", "2/3", 0.5704]], "relaxed_in": "r²SCAN", "starting_structure": "a calculated one from the Alexandria database"}, "ground_state": {"method": "r²SCAN", "program": "dft", "energy_above_hull_meV_per_atom": 23, "magnetic_order": "antiferromagnetic"}, "notes_on_the_results": {"notes": ["With 2% less and more volume (steps of 0.02 in ln V), and the shape and atoms relaxed, in the same magnetic order, the pressure changes by +1.89 and −1.74 GPa, which is a bulk modulus of 91.0 GPa. Each 1% of volume changes a by 0.33% and c by 0.34%.", "The integral of the spin density's size, which is 1.76 μB per atom, changes by −2.95% when squeezed and by +2.80% when stretched, so d ln m/d ln V is 1.44."]}, "run_times": {"this_property": ["r²SCAN relaxation in a fixed cell, 5 runs (18 atoms, 450 k-points, spin-polarised): from 22 s (1 step) to 32 s (3 steps) on 16 vCPUs (AMD EPYC), summing to 2.3 min."]}}